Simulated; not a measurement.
{"material": "amorphous Si₄₈Se₅₂", "nominal_atomic_percent": {"Se": 52.0, "Si": 48.0}, "how_its_cells_were_made": "A learned potential (a NEP) cooled 6 melts of about 100 atoms (starting temperature 1200 K) at 0.7 K/ps, under 0.3 GPa, and another, PET-MAD, annealed them. VASP, in r²SCAN+rVV10 without spin, then relaxed each glass's atoms and volume at 0 K. The melts were cooled under a load, which was chosen to bring six trial glasses near their measured densities. So fast a quench leaves more disorder than a real glass has, and the composition may really crystallise or unmix.", "cell": "Number 4 of 6. One cell's values scatter about the glass's.", "atoms_in_the_cell": {"Se": 52, "Si": 48}, "structure": {"method": "A learned potential's quench, last relaxed in r²SCAN+rVV10 by our DFT code.", "cubic_cell_side_angstrom": 14.1, "positions_angstrom": {"Se": [[4.04, 5.06, 9.85], [7.13, 13.13, 4.04], [6.77, 2.77, 10.29], [11.3, 7.16, 7.75], [4.63, 8.57, 8.87], [1.28, 7.24, 10.21], [10.1, 6.15, 11.68], [2.0, 2.74, 5.93], [2.42, 5.72, 4.64], [11.97, 13.46, 8.98], [6.08, 11.82, 8.99], [12.48, 0.52, 12.6], [6.89, 12.6, 0.36], [4.03, 1.21, 8.66], [9.23, 0.09, 11.57], [10.58, 10.76, 2.64], [10.44, 13.03, 5.47], [12.39, 6.03, 4.57], [0.66, 2.09, 9.32], [8.27, 9.23, 6.91], [0.99, 12.59, 10.52], [6.69, 9.28, 1.86], [12.74, 3.74, 0.02], [7.67, 6.55, 0.28], [2.13, 3.03, 1.81], [4.23, 0.21, 2.52], [1.42, 11.53, 1.66], [4.29, 6.68, 1.9], [13.7, 10.07, 8.35], [10.61, 11.19, 13.08], [12.2, 8.65, 11.05], [9.31, 7.66, 3.76], [9.21, 3.85, 5.42], [4.06, 9.44, 4.48], [10.07, 4.67, 1.91], [10.45, 2.84, 9.82], [8.39, 3.19, 13.36], [7.0, 2.71, 2.57], [5.79, 2.06, 5.75], [13.42, 7.15, 13.73], [1.85, 13.16, 6.97], [13.64, 11.15, 4.83], [6.34, 5.76, 4.93], [7.82, 5.83, 8.75], [8.48, 0.02, 8.01], [0.92, 8.4, 2.8], [12.25, 2.19, 6.59], [10.86, 1.38, 2.61], [0.33, 0.53, 3.86], [1.31, 4.58, 12.41], [4.61, 3.31, 13.37], [4.0, 13.23, 12.8]], "Si": [[2.15, 14.07, 11.8], [11.6, 9.17, 8.88], [3.06, 10.11, 0.84], [3.33, 11.03, 12.85], [5.69, 12.53, 2.36], [8.6, 6.06, 5.31], [11.9, 3.35, 2.07], [9.6, 7.48, 13.49], [6.01, 1.0, 3.73], [11.01, 6.55, 2.8], [3.56, 7.27, 10.43], [8.91, 9.65, 12.79], [13.44, 4.25, 3.6], [4.77, 10.36, 2.44], [5.23, 9.81, 12.32], [8.37, 12.21, 9.46], [11.8, 10.2, 0.7], [6.58, 6.27, 12.35], [1.05, 6.86, 1.1], [0.59, 0.83, 13.28], [13.97, 2.51, 5.12], [2.98, 7.64, 3.51], [6.91, 10.35, 13.94], [14.06, 13.16, 5.76], [9.05, 7.15, 7.32], [1.99, 1.26, 7.68], [13.89, 11.25, 0.06], [10.08, 0.6, 9.49], [11.83, 12.19, 3.84], [0.2, 9.27, 10.44], [9.44, 10.24, 8.65], [8.33, 9.27, 10.51], [7.07, 3.62, 4.67], [0.8, 3.01, 14.04], [13.32, 13.51, 0.3], [3.26, 3.74, 11.56], [8.17, 6.94, 10.7], [2.67, 1.77, 10.43], [1.07, 10.87, 12.02], [6.08, 9.88, 10.15], [4.57, 7.57, 12.51], [12.09, 13.98, 6.76], [6.52, 3.92, 12.25], [8.77, 2.29, 11.32], [3.08, 7.74, 0.26], [12.55, 13.98, 2.5], [1.32, 5.02, 2.65], [11.53, 7.82, 0.81]]}}, "density": {"method": "The volume that VASP's r²SCAN+rVV10 gave after the learned potential's quench.", "known_error": "It was about 4% under the measured density in 32 chalcogenide glasses and films.", "g_per_cm3": 3.23}, "thermal_conductivity": {"method": "Calculated by the harmonic theory of Allen and Feldman, in r²SCAN+rVV10 without spin, by our plane-wave PAW DFT code. That relaxed the cell's atoms again at its volume, to 0.003 eV/Å, and found its force constants by perturbation theory, at 300 eV and Γ. They were interpolated to 4×4×4 wavevectors, with the long-ranged forces of the Born charges. A mode's diffusivity sums its couplings to the others by the heat flux, and we gave that sum's delta function a Gaussian's standard deviation of 0.61 meV, which is four spacings of the lower half of the modes. The modes have Bose–Einstein statistics, and the structure is frozen at every temperature. Anharmonicity, the long free paths of sound waves, any electrons' heat and a film's interfaces are left out.", "known_error": "It usually reads low, and it failed its check on changes. For about 35 chalcogenide glasses and films at room temperature, it gave a median of about 0.75 of the measured value, and 0.6 to 1.15 for eight in ten. Most bulk selenides read about 0.7, as did Ge₂Sb₂Te₅, the best-measured film, while one laboratory's films and two Te-rich glasses mostly read high. It followed the changes among bulk Ge–Ga–Se glasses, but among like tellurides it did worse than assuming none. Other temperatures are unchecked, and many such glasses soften or crystallise below 600 K.", "at_300_k_w_per_m_k": 0.208, "along_x_y_and_z_at_300_k_w_per_m_k": [0.208, 0.23, 0.184], "by_temperature_w_per_m_k": {"100 K": 0.159, "150 K": 0.182, "200 K": 0.195, "250 K": 0.202, "300 K": 0.208, "400 K": 0.213, "500 K": 0.216, "600 K": 0.218}}, "dielectric_response": {"method": "Perturbation theory in r²SCAN+rVV10 by our DFT code, on one shifted k-point, with the ions' part from the harmonic modes at Γ. One soft mode can dominate that part in a cell.", "known_error": "These weren't checked against measurements, and defect levels in a quenched cell's gap can inflate them. In 99 chalcogenide cells the electronic constant was a median 6% above that of a method in VASP, and the static one 9%. In this cell, the program warned that the k-points may be too few for this response.", "electronic_dielectric_constant": 6.28, "static_dielectric_constant": 7.96, "mean_born_charges_e": {"Se": -1.25, "Si": 1.35}}, "run_times": ["r²SCAN+rVV10 relaxation, perturbation theory with a field and Allen–Feldman sums in our DFT code (100 atoms): 628 s on 16 vCPUs (AMD EPYC)."]}